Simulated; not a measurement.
{"formula": "Cu2ZnSiS4", "space_group": "Pmn2_1", "property": "elastic stiffness", "method": {"name": "r²SCAN, from the stresses under strains of about 1% with the atoms relaxed, at 0 K", "program": "dft", "known_error": "In our tests of r²SCAN on semiconductors and insulators without moments, the bulk modulus was typically 6% from the measured one (167 crystals), and the shear modulus 4%, mostly too high (57)."}, "notes": ["The constants are the independent ones, in Voigt's notation, with x along a and y in the plane of a and b.", "The first three moduli are a polycrystal's, as Hill's means of Reuss's and Voigt's bounds, and they give the sound speeds and the Debye temperature. The hydrostatic bulk modulus is a single crystal's, in the limit of zero pressure. The minimum conductivity is Cahill's estimate of what vibrations alone would carry in the same solid fully disordered, at high temperature, and isn't the crystal's.", "An elastically stable crystal can still have unstable vibrations.", "The remaining notes are on the crystal's structure and ground state.", "r²SCAN puts Cu's and Ag's filled d levels too high, so such a compound's gap is typically 0.6 to 1.1 eV too narrow, and can close."], "values": {"bulk_modulus_GPa": 86.7, "shear_modulus_GPa": 38.5, "young_modulus_GPa": 101, "poisson_ratio": 0.31, "elastically_stable": true, "elastic_constants_GPa": {"C11": 138, "C12": 64.8, "C13": 50.1, "C22": 135, "C23": 51.0, "C33": 177, "C44": 33.2, "C55": 33.0, "C66": 36.0}, "density_g_per_cm3": 4.04, "hydrostatic_bulk_modulus_GPa": 86.5, "bulk_modulus_bounds_GPa": [86.5, 86.9], "shear_modulus_bounds_GPa": [37.6, 39.4], "universal_anisotropy_index": 0.25, "bulk_over_shear_modulus": 2.25, "young_moduli_along_x_y_z_GPa": [103, 100, 151], "linear_compressibilities_along_x_y_z_per_TPa": [4.08, 4.19, 3.29], "longitudinal_sound_speed_km_per_s": 5.84, "transverse_sound_speed_km_per_s": 3.09, "mean_sound_speed_km_per_s": 3.45, "debye_temperature_K": 393, "minimum_lattice_thermal_conductivity_W_per_m_K": 0.98}, "measured": ["Measured: density 3.94 g/cm³ (orthorhombic wurtz-stannite, observed).", "Measured: density 3.94 g/cm³ (orthorhombic)."], "structure": {"cell": {"a": 7.311, "b": 6.411, "c": 6.116}, "sites": [["Cu", "4b", 0.248, 0.1718, 0], ["Zn", "2a", 0, 0.3482, 0.4907], ["Si", "2a", 0, 0.6703, 0.9897], ["S", "2a", 0, 0.3554, 0.8739], ["S", "2a", 0, 0.6803, 0.3405], ["S", "4b", 0.2371, 0.8341, 0.8712]], "relaxed_in": "r²SCAN", "starting_structure": "a measured one from the Crystallography Open Database"}, "ground_state": {"method": "r²SCAN", "program": "dft", "energy_above_hull_meV_per_atom": 0, "magnetic_order": "none"}, "run_times": {"this_property": ["r²SCAN relaxation in a fixed cell for the elastic constants, 7 runs (16 atoms, 72 k-points): from 13 s (2 steps) to 1.8 min (5 steps) on 16 vCPUs, summing to 7.4 min."]}}